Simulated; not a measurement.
{"title": "Dissociative adsorption, on bare monoclinic HfO₂(-111): InMe₃ dissociates at its bond to Me", "sort": "dissociative adsorption", "process": "Steps of this sort occur in chemical vapour and atomic layer deposition. These molecules and this surface are one of many combinations that were calculated for comparison, and need not be a working process.", "equation": "InMe₃ → InMe₂* + Me*", "notation": "A star marks what is bound to the surface. Me is methyl.", "surface": "bare monoclinic HfO₂(-111)", "molecules": ["InMe₃, trimethylindium (TMIn)"], "series": [{"series": "on several surfaces: InMe₃ dissociates at its bond to Me", "what_changes": "the surface", "here": "bare monoclinic HfO₂(-111)"}, {"series": "on bare monoclinic HfO₂(-111): MMe₃ dissociates at its bond to Me", "what_changes": "the central atom M", "here": "In"}, {"series": "on bare monoclinic HfO₂(-111): InMe₃ loses one Me after another, the first as it arrives from the gas", "what_changes": "the number of ligands already lost", "here": 0}], "method": {"slab": "The slab was cut from the bulk crystal, with 3 trilayers, of which the lowest is held. Its back is bare and relaxed. The cell has r²SCAN+rVV10's own lattice constants. For this record DFT relaxed all but the 36 held atoms of the slab's 108 (Hf₃₆O₇₂), in a periodic cell of 11.87 by 12.09 Å at 114° (1.31 nm²) that is 25 Å high. Any DFT that went into making the slab beforehand, as for its lattice constants, was done in our DFT code, another plane-wave PAW code.", "dft": "Plane-wave PAW DFT in VASP 6.6.1, with a cutoff of 500 eV, the Γ point alone, Gaussian smearing of 0.01 eV and a dipole correction. Each gas is one molecule in a box, at the same cutoff. The PAW datasets are VASP's C_GW_new, H_GW, Hf_sv_GW, In_d and O_GW_new, whose projectors are applied in real space on slabs. Structures were converged on r²SCAN+rVV10's own forces, to 0.03 eV/Å unless a doubt says otherwise, by our optimiser, in which a learned potential only chooses the next point. Each energy is then a single point from a fresh start, with its total moment held at a whole number. Where a closed shell on a slab had orbitals that polarise easily, or a narrow gap, a start with opposed moments was tried too, and a triplet if that won, if the gap was narrow or, in r²SCAN+rVV10, if one atom had filled and empty levels close together. A molecule with a small gap was tried at other total moments. Other methods began from r²SCAN+rVV10's moments, and on a slab kept an open shell's total. The lowest state is given, and that search can miss a lower one. The values in HSE06-D3(BJ), rev-vdW-DF2 and RPBE are such single points on r²SCAN+rVV10's structures, and not those methods' own minima or saddles. RPBE has no dispersion term, so can put a state that dispersion binds, as it does a large adsorbed molecule, far too high. Short launches in RPBE start each run, seed its spins, and print the charges of r²SCAN+rVV10's orbitals, which they then hold still. Their energies and forces, of which VASP can warn, aren't used.", "search": "Paths were searched with the potential PET-MAD (PET-MAD-S 1.6, learned from r²SCAN without spin), with D3(BJ) added. From 16 choices of reacting atoms it relaxed 224 poses with the bonds half made, tried to climb from 32 of them to saddles, and drove the bonds from 20 other starts, and found 20 paths, repeats included. The choices were of these sorts: with the molecule's In brought to an O atom bonded to two Hf, and its C to a Hf atom bonded to six O, across the bond between those; with the molecule's In brought to an O atom bonded to two Hf, and its C to a Hf atom bonded to six O; with the molecule's In brought to an O atom bonded to three Hf, and its C to a Hf atom bonded to six O, across the bond between those; with the molecule's In brought to an O atom bonded to three Hf, and its C to a Hf atom bonded to six O; with the molecule's In brought to an O atom bonded to four Hf, and its C to a Hf atom bonded to six O; with the molecule's In brought to an O atom bonded to four Hf, and its C to a Hf atom bonded to six O, across the bond between those. A second learned potential made 167 further searches for saddles and relaxed 200 poses of the adsorbed gas. The path that is given began as the second potential's proposal. 6 of the lowest paths were then tried in DFT. The record gives one that runs downhill from the gas if there is one, and otherwise the lowest, preferring those without side reactions. Each saddle has a negative curvature in DFT, and was followed down on both sides. A lower path, or another reaction altogether, may exist. Any barrier between the gas and the path's start wasn't searched for in DFT.", "zero_point_terms": "They are harmonic, from the vibrations of 15 atoms at and around the reacting bonds, with all the others held. Each is for r²SCAN+rVV10's own states, and needn't suit a method whose value is between others. None is given for a value whose free molecule isn't wholly among those atoms. DFT's are from central differences of 0.03 Å, which soften the turning of an X–H, so that a free H₂'s or HF's reads up to about 200i cm⁻¹. "}, "known_errors": ["This sort of step missed our check against measurements. Against 2 measured activation energies of water's and methanol's sticking on Si(001), with zero-point terms added, r²SCAN+rVV10 was off by 0.45 eV on average (123% of their mean size), and too low in each. On the same structures the error was 0.27 eV (74%) in HSE06-D3(BJ), 0.33 eV (92%) in rev-vdW-DF2, 0.15 eV (40%) in RPBE. An apparent activation energy of sticking is only a rough measure of the saddle's energy from the gas. No precursor was checked. These checks, and any counts of repeated searches, are from calculations in our DFT code, another code. On our DFT code's structures for 81 cases, VASP's barriers and energies differed from that code's by a mean 0.016 eV in r²SCAN+rVV10 (1.4% of their mean size), by 0.009 eV or less in HSE06-D3(BJ) and RPBE (under 1%), and by 0.031 eV in rev-vdW-DF2 (3%). In the 38 quickest of 64 cases that were repeated whole, r²SCAN+rVV10's values differed by a median 0.013 eV (1%). But three of those searches ended with another path or site, and had values up to fourfold, or 1.5 eV, apart.", "In 97 random steps of this kind, searched with one potential, a second search with twice the tries found a path more than 0.1 eV lower, or one with no barrier, in 16, where barriers averaged 0.9 eV. Three slower ones hadn't ended, and neither search can find a mechanism that wasn't among its routes.", "In our DFT code, a finer k-mesh moved barriers and reaction energies by under 0.01 eV on average (under 1%), and by 0.17 eV at most.", "Energies are electronic ones, extrapolated to no smearing, with no zero-point, thermal or entropy terms and no spin–orbit coupling. They hold for this slab and coverage, and the slab's size wasn't varied for this case."], "doubts": ["Some of these results are doubtful; see the notes after them."], "reacting_bonds": {"site_and_mechanism": "with the molecule's In brought to an O atom bonded to two Hf, and its C to a Hf atom bonded to six O, across the bond between those", "bonds_to_form": ["In109–O107", "C110–Hf97"], "bonds_to_break": ["In109–C110"], "bonds_free_to_break_or_stay": ["O107–Hf97"]}, "outcome": "One saddle was found on the path.", "values": [{"quantity": "barrier", "definition": "The energy of the saddle less that of the adsorbed complex. The path itself starts 0.07 eV above the latter, and no barrier between those two was calculated.", "eV": {"r²SCAN+rVV10": 0.29, "HSE06-D3(BJ)": 0.23, "rev-vdW-DF2": 0.2, "RPBE": 0.09}}, {"quantity": "saddle's energy from the gas", "definition": "The energy of the saddle less that of the reactants apart. It's negative where the saddle lies below the gas's level.", "eV": {"r²SCAN+rVV10": -1.3, "HSE06-D3(BJ)": -1.42, "rev-vdW-DF2": -1.03, "RPBE": 0.09}, "agreement": "The slab's 3 methods with dispersion agree on the sign, and span 0.39 eV, or 30% of r²SCAN+rVV10's value. RPBE, without dispersion, has the opposite sign to r²SCAN+rVV10."}, {"quantity": "reverse barrier", "definition": "The energy of the saddle less that of the path's end.", "eV": {"r²SCAN+rVV10": 0.1, "HSE06-D3(BJ)": 0.1, "rev-vdW-DF2": 0.07, "RPBE": 0.0}}, {"quantity": "adsorption energy", "definition": "The energy of the adsorbed complex less that of the reactants apart. It's negative where the gas binds, before it reacts. Only places near the reacting sites were searched.", "eV": {"r²SCAN+rVV10": -1.59, "HSE06-D3(BJ)": -1.65, "rev-vdW-DF2": -1.23, "RPBE": 0.0}, "agreement": "The slab's 3 methods with dispersion agree on the sign, and span 0.42 eV, or 26% of r²SCAN+rVV10's value."}, {"quantity": "reaction energy", "definition": "The energy of the path's end less that of the reactants apart. It's negative where the step releases energy. The product is the minimum in which this path ends, and may not be the lowest.", "eV": {"r²SCAN+rVV10": -1.4, "HSE06-D3(BJ)": -1.52, "rev-vdW-DF2": -1.1, "RPBE": 0.09}, "agreement": "The slab's 3 methods with dispersion agree on the sign, and span 0.42 eV, or 30% of r²SCAN+rVV10's value. RPBE, without dispersion, has the opposite sign to r²SCAN+rVV10."}], "notes": ["A separate search over sites and conformers found no product of this equation alone that lies more than 0.05 eV below this path's.", "No rate is given, since the barrier or the vibrations that were calculated don't support one.", "HSE06-D3(BJ)'s exact exchange is on VASP's coarser grid (PRECFOCK = Fast). "], "states": {"about": "All of these are r²SCAN+rVV10's, unless a key names another method. An atom's number is its place in the cell, and a bonded neighbour is any atom within about 1.3 times the sum of the covalent radii, which at a saddle can be a mere contact. Energies count from the surface before the step, with any arriving gas far away. An imaginary wavenumber is from DFT's curvature along a direction that the optimiser's model gave, so its size is roughly a lower limit. Stiff vibrations are the harmonic ones above 1300 cm⁻¹, of the atoms around the reacting bonds alone. A slab's gap and edges are those of the whole thin slab at its k-points, surface states and underside included, so they aren't the material's own. Where a molecule has no bound empty level, its LUMO is a state of its box. The dipole is the whole cell's, and is positive where its positive end is on top. Bader's charges are from VASP's smooth valence density, in basins that critic2 found, and in tests lay up to 0.23 e from those of our DFT code (about 6% of Si's, and 10% of H's). ", "in_order": [{"state": "the surface before the step", "is": "a minimum", "lengths_Å": {"O107–Hf97": 1.97}, "bonded_neighbours_Å": {"Hf97": "O107 1.97, O73 1.99, O94 2.11, O76 2.24, O103 2.25, O100 2.25", "O107": "Hf97 1.97, Hf83 1.97"}, "bader_charges_e": {"Hf97": 2.62, "O107": -1.21}, "gap_eV": {"r²SCAN+rVV10": 4.52, "HSE06-D3(BJ)": 5.62}, "band_edges_from_the_vacuum_eV": {"r²SCAN+rVV10": {"highest_filled": -6.86, "lowest_empty": -2.34}, "HSE06-D3(BJ)": {"highest_filled": -7.55, "lowest_empty": -1.94}}, "dipole_e_Å": -0.01}, {"state": "the arriving gas", "is": "a molecule of InC₃H₉", "lengths_Å": {"In109–C110": 2.17}, "stiff_vibrations_per_cm": [1442, 1448, 3023, 3103, 3124], "bonded_neighbours_Å": {"In109": "C110 2.17, C114 2.17, C118 2.17", "C110": "H113 1.09, H112 1.09, H111 1.09, In109 2.17"}, "bader_charges_e": {"In109": 1.19, "C110": -0.32}, "homo_lumo_gap_eV": {"r²SCAN+rVV10": 4.72, "HSE06-D3(BJ)": 5.37}}, {"state": "the adsorbed complex", "is": "a minimum off the path, the lowest that was found with the gas whole, which may lie at another site", "energy_eV": -1.59, "lengths_Å": {"In109–C110": 2.19, "In109–O107": 2.16, "In109–Hf97": 3.24}, "stiff_vibrations_per_cm": [1459, 1486, 2990, 3078, 3100], "bonded_neighbours_Å": {"Hf97": "O73 2.07, O107 2.07, O94 2.11, O76 2.22, O103 2.22, O100 2.26, C114 2.62", "O107": "Hf83 2.01, Hf97 2.07, In109 2.16", "In109": "C118 2.16, C110 2.19, C114 2.31, O107 2.16", "C110": "H111 1.09, H113 1.10, H112 1.10, In109 2.19"}, "bader_charges_e": {"Hf97": 2.64, "O107": -1.28, "In109": 1.36, "C110": -0.35, "sum over the atoms from the gas": 0.02}, "gap_eV": {"r²SCAN+rVV10": 4.02, "HSE06-D3(BJ)": 4.93}, "dipole_e_Å": 0.08, "other_bonds_since_the_reactants": "Hf97–C114 formed"}, {"state": "the path's start", "is": "a minimum", "energy_eV": -1.52, "lengths_Å": {"In109–O107": 2.15, "C110–Hf97": 2.6, "In109–C110": 2.34, "O107–Hf97": 2.07}}, {"state": "the saddle", "is": "a saddle", "energy_eV": -1.3, "lengths_Å": {"In109–O107": 2.07, "C110–Hf97": 2.28, "In109–C110": 3.08, "O107–Hf97": 2.12}, "angles_deg": {"C110–In109–O107": 62, "Hf97–O107–In109": 129, "In109–C110–Hf97": 88, "O107–Hf97–C110": 79}, "stiff_vibrations_per_cm": [1426, 1444, 2929, 3003, 3027], "bonded_neighbours_Å": {"Hf97": "O94 2.11, O107 2.12, O73 2.19, O103 2.20, O76 2.24, O100 2.33, C110 2.28", "O107": "Hf83 2.00, Hf97 2.12, In109 2.07", "In109": "O107 2.07, C114 2.14, C118 2.14", "C110": "H113 1.10, H112 1.10, H111 1.10, Hf97 2.28"}, "bader_charges_e": {"Hf97": 2.61, "O107": -1.28, "In109": 1.38, "C110": -0.4, "sum over the atoms from the gas": 0.13}, "gap_eV": {"r²SCAN+rVV10": 3.62, "HSE06-D3(BJ)": 4.55}, "dipole_e_Å": 0.29}, {"state": "the path's end", "is": "a minimum", "energy_eV": -1.4, "lengths_Å": {"In109–O107": 2.13, "C110–Hf97": 2.24, "In109–C110": 3.88, "O107–Hf97": 2.12}, "stiff_vibrations_per_cm": [1415, 1423, 2954, 3024, 3059], "bonded_neighbours_Å": {"Hf97": "O94 2.11, O107 2.12, O103 2.20, O73 2.22, O76 2.27, O100 2.34, C110 2.24", "O107": "Hf83 2.00, Hf97 2.12, In109 2.13", "In109": "O107 2.13, O104 2.38, C114 2.15, C118 2.15", "C110": "H112 1.10, H113 1.10, H111 1.10, Hf97 2.24"}, "bader_charges_e": {"Hf97": 2.6, "O107": -1.28, "In109": 1.4, "C110": -0.41, "sum over the atoms from the gas": 0.13}, "gap_eV": {"r²SCAN+rVV10": 3.3, "HSE06-D3(BJ)": 4.25}, "dipole_e_Å": 0.08, "other_bonds_since_the_reactants": "O104–In109 formed"}]}, "structures": {"about": "Positions in Å of the reacting groups and the atoms that hold them, with the vacuum along +z. The slab is periodic in its plane, so two bonded atoms may be printed a cell apart. The minima and saddles are r²SCAN+rVV10's.", "the path's start": "O73 0.37 9.99 12.33; O76 -2.37 10.92 12.65; Hf83 2.10 9.10 13.27; O94 0.71 12.48 13.77; Hf97 -0.59 10.85 13.97; O100 -1.72 8.89 14.19; O103 -1.69 12.78 14.26; O104 3.93 9.03 14.31; O107 1.11 9.97 14.77; In109 0.99 10.73 16.77; C110 -1.31 10.96 16.46; H111 -1.52 11.91 16.96; H112 -1.53 10.14 17.15; H113 -2.14 10.88 15.74; C114 2.07 12.62 16.67; H115 1.43 13.42 16.29; H116 2.94 12.48 16.01; H117 2.47 12.94 17.64; C118 1.22 9.04 18.10; H119 0.85 9.28 19.10; H120 0.63 8.21 17.70; H121 2.26 8.74 18.17", "the saddle": "O73 0.37 9.93 12.34; O76 -2.39 10.92 12.67; Hf83 2.09 9.09 13.21; O94 0.73 12.50 13.85; Hf97 -0.61 10.89 14.04; O100 -1.74 8.86 14.17; O103 -1.70 12.79 14.28; O104 3.91 9.05 14.37; O107 1.18 10.00 14.74; In109 1.88 9.87 16.69; C110 -1.04 10.77 16.27; H111 -0.46 11.55 16.81; H112 -0.79 9.78 16.70; H113 -2.08 10.96 16.55; C114 2.58 11.83 17.17; H115 1.88 12.55 16.74; H116 3.57 11.99 16.73; H117 2.64 12.00 18.25; C118 1.73 7.81 17.25; H119 1.40 7.69 18.28; H120 1.02 7.34 16.57; H121 2.71 7.34 17.14", "the path's end": "O73 0.36 9.92 12.33; O76 -2.39 10.92 12.68; Hf83 2.05 9.10 13.19; O94 0.74 12.50 13.86; Hf97 -0.60 10.88 14.08; O100 -1.74 8.85 14.15; O103 -1.69 12.79 14.28; O104 3.87 9.08 14.46; O107 1.18 9.97 14.77; In109 2.54 9.57 16.36; C110 -1.15 10.76 16.25; H111 -0.61 11.55 16.80; H112 -0.90 9.80 16.70; H113 -2.22 10.95 16.45; C114 3.16 11.50 17.07; H115 2.43 12.22 16.70; H116 4.15 11.77 16.72; H117 3.15 11.53 18.16; C118 2.23 7.52 16.95; H119 1.93 7.45 18.00; H120 1.43 7.11 16.33; H121 3.14 6.94 16.82"}, "notes_on_the_results": {"doubts": ["At the saddle none of the step's own bonds is clearly forming or breaking: each is either well beyond a bond's length or little changed by the unstable mode, in which In109 moves most. So it's either a very loose saddle or that of another motion on the way, such as a group's turning. Values that rest on it are this path's, and a better path may lie lower."]}, "run_times": ["search for the step's paths with the learned potential PET-MAD and D3(BJ) (121 atoms): 5,013 s on 16 vCPUs (AMD EPYC).", "first guesses at the step's saddles with the learned potential PET-MAD and D3(BJ) (121 atoms): 593 s on 16 vCPUs (AMD EPYC).", "searches for saddles and their ends with a learned potential, and not DFT, 3 runs (121 atoms): 24 to 379 s each on one shared H100.", "turning groups about their bonds, with no energies: 2 s on 4 vCPUs (Intel Xeon).", "relaxations with a learned potential, and not DFT, 2 runs (121 atoms): 34 to 68 s each on one shared H100.", "checks of the proposed structures with the learned potential PET-MAD and D3(BJ), 2 runs (121 atoms): 30 to 2,159 s each on 8 vCPUs (AMD EPYC, Intel Xeon).", "r²SCAN+rVV10 relaxation in VASP, with the learned potential PET-MAD choosing the steps, 9 runs (108 to 121 atoms): 460 to 1,410 s each on 32 vCPUs (AMD EPYC, Intel Xeon).", "r²SCAN+rVV10 single point in VASP, after a rough start in RPBE, 12 runs (108 to 121 atoms): 366 to 535 s each on 32 vCPUs (AMD EPYC, Intel Xeon).", "r²SCAN+rVV10 relaxation of a molecule in VASP, with the learned potential PET-MAD choosing the steps (13 atoms): 1,842 s on 8 vCPUs (AMD EPYC).", "r²SCAN+rVV10 single point of a molecule in VASP, after a rough start in RPBE (13 atoms): 201 s on 8 vCPUs (AMD EPYC).", "r²SCAN+rVV10 search for saddles and their ends in VASP, with the learned potential PET-MAD choosing the steps (121 atoms): 11,130 s on 32 vCPUs (Intel Xeon).", "search for the lowest product with the learned potential PET-MAD and D3(BJ) (121 atoms): 650 s on 16 vCPUs (AMD EPYC).", "rev-vdW-DF2 single point of a molecule in VASP, after a rough start in RPBE (13 atoms): 94 s on 8 vCPUs (Intel Xeon).", "RPBE single point of a molecule in VASP, after a rough start in RPBE (13 atoms): 39 s on 8 vCPUs (AMD EPYC).", "HSE06-D3(BJ) single point of a molecule in VASP, after a rough start in RPBE (13 atoms): 58 s on 8 vCPUs (Intel Xeon).", "rev-vdW-DF2 single point in VASP, after a rough start in RPBE, 4 runs (108 to 121 atoms): 399 to 504 s each on 16 vCPUs (AMD EPYC, Intel Xeon).", "RPBE single point in VASP, after a rough start in RPBE, 4 runs (108 to 121 atoms): 244 to 385 s each on 16 vCPUs (AMD EPYC, Intel Xeon).", "HSE06-D3(BJ) single point in VASP, after a rough start in RPBE, 4 runs (108 to 121 atoms): 1,217 to 3,559 s each on 32 vCPUs (AMD EPYC, Intel Xeon).", "r²SCAN+rVV10 force constants by finite differences in VASP, 4 runs (108 to 121 atoms): 4,477 to 13,191 s each on 32 vCPUs (AMD EPYC, Intel Xeon).", "r²SCAN+rVV10 force constants by finite differences in VASP (13 atoms): 2,768 s on 8 vCPUs (AMD EPYC)."]}